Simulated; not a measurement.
{"formula": "Rb2Pt3S4", "space_group": "Fmmm", "property": "dielectric response", "method": {"name": "r²SCAN perturbation theory for the field, and r²SCAN+rVV10 finite displacements for the vibrations, at 0 K", "program": "dft", "known_error": "In our tests against measurements, in r²SCAN, electronic permittivities over 5, in transition metals' compounds, were typically 16% too high (12 crystals), and static ones under 20 in those compounds were 13% off (10, mostly measured at room temperature)."}, "notes": ["The indices and the reflectance, at normal incidence, hold well below the gap and above the vibrations, and the polarisability is by Clausius and Mossotti's relation. A single permittivity is a mean over directions, and the single index and the reflectance follow from the mean electronic permittivity. The principal indices are listed lowest first, and the birefringence is their spread.", "Tensors have x along a and y in the plane of a and b, and a Born tensor is that of the atom at its site's listed position, with a row for each direction of the field. An element's sites are numbered in the structure's order.", "The listed frequencies are harmonic, at Γ and transverse, with each degenerate set given once. Stability away from Γ wasn't calculated.", "The values leave out spin–orbit coupling.", "The remaining notes are on the crystal's structure and ground state.", "The gap in r²SCAN+rVV10 is typically 20 to 30% too narrow, by our tests."], "values": {"static_permittivity": 8.99, "electronic_permittivity": 5.98, "ionic_permittivity": 3.01, "refractive_index": 2.44, "principal_refractive_indices": [2.08, 2.597, 2.618], "birefringence": 0.538, "reflectance_below_the_gap": 0.176, "electronic_polarisability_Å3_per_formula_unit": 32.7, "static_permittivity_tensor": [[10.0, 0, 0], [0, 10.1, 0], [0, 0, 6.88]], "electronic_permittivity_tensor": [[6.75, 0, 0], [0, 6.85, 0], [0, 0, 4.33]], "born_charges_e": [{"site": "Rb", "mean": 1.4, "tensor": [[1.35, 0, 0], [0, 1.53, 0], [0, 0, 1.31]]}, {"site": "Pt1", "mean": 0.39, "tensor": [[-0.67, 0, 0], [0, 1.45, 0], [0, 0, 0.4]]}, {"site": "Pt2", "mean": 0.41, "tensor": [[0.91, 0.97, 0], [1.02, -0.17, 0], [0, 0, 0.49]]}, {"site": "S", "mean": -1.0, "tensor": [[-0.96, 0, 0], [0, -1.04, 0.12], [0, 0.05, -1.0]]}], "infrared_active_frequencies_cm-1": [62, 65, 68, 71, 104, 120, 120, 176, 258, 262, 283, 283, 316], "permittivity_that_each_adds": [0.94, 0.03, 0.71, 0.92, 0.01, 0.0, 0.0, 0.0, 0.06, 0.07, 0.14, 0.12, 0.0], "other_optical_frequencies_cm-1": [58, 70, 86, 106, 258, 265, 271, 297, 304, 323, 392], "highest_polar_longitudinal_frequency_cm-1": 316}, "structure": {"cell": {"a": 6.344, "b": 10.894, "c": 12.715}, "sites": [["Rb", "8i", 0, 0, 0.3479], ["Pt", "4a", 0, 0, 0], ["Pt", "8e", 0.25, 0.25, 0], ["S", "16m", 0, 0.1671, 0.1172]], "relaxed_in": "r²SCAN+rVV10", "starting_structure": "a measured one from the Crystallography Open Database"}, "ground_state": {"method": "r²SCAN+rVV10", "program": "dft", "energy_above_hull_meV_per_atom": 16, "magnetic_order": "none"}, "notes_on_the_results": {"notes": ["Of the 3.01 that the ions add to the mean permittivity, 0.94 comes from the vibration at 62 cm⁻¹ (kinetic energy 78% Rb and 18% Pt), 0.92 from that at 71 cm⁻¹ (80% Rb and 16% Pt) and 0.71 from that at 68 cm⁻¹ (78% Rb and 19% Pt). The polar vibrations' mean frequency, weighted by what each adds and taken over inverse squares, is 71 cm⁻¹.", "The lowest optical vibration's kinetic energy is 100% Rb, and the highest one's 100% S.", "The structure's symmetry forbids piezoelectricity."]}, "run_times": {"this_property": ["r²SCAN+rVV10 finite-difference Γ-point phonons with their ground state (9 atoms, 105 k-points): 42 s on 16 vCPUs (Intel Xeon).", "r²SCAN DFPT permittivity and Born charges with their ground state (9 atoms, 105 k-points, further k-points of its own for the field's response): 19 s on 16 vCPUs (AMD EPYC).", "Together these used 16 vCPU-minutes."]}}